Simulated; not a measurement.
{"formula": "KLi2AsS4", "space_group": "I-42m", "property": "spin–orbit splittings at the band edges", "method": {"name": "r²SCAN with spin–orbit coupling", "program": "dft", "known_error": "In our tests on 11 semiconductors with no atom heavier than tellurium, r²SCAN's split-off energies were typically 5% under the measured ones (in Carrier and Wei, arXiv:cond-mat/0403409), while its gaps are usually too narrow, and its spin splittings have had only one test against measurement (Sakano et al., arXiv:1205.3005)."}, "notes": ["The bands, and so the gap, were made self-consistent with spin–orbit coupling, with no atom moved.", "Coordinates of k are in the reciprocal axes of the conventional cell.", "The remaining notes are on the crystal's structure and ground state.", "The gap in r²SCAN is typically 20 to 30% too narrow, by our tests."], "structure": {"cell": {"a": 6.59, "c": 8.262}, "sites": [["K", "2a", 0, 0, 0], ["Li", "4d", 0, 0.5, 0.25], ["As", "2b", 0, 0, 0.5], ["S", "8i", 0.1909, 0.1909, 0.3487]], "relaxed_in": "r²SCAN", "starting_structure": "a calculated one from the Alexandria database"}, "values": {"r²SCAN_gap_without_the_coupling_eV": 2.19, "r²SCAN_gap_with_the_coupling_eV": 2.18, "valence_top_at": "near k = (0.04, 0.04, 1)", "conduction_bottom_at": "zone-boundary point k = (0, 0, 1)", "valence_spin_splitting_meV": 16, "conduction_spin_splitting_meV": 0, "conduction_spin_splitting_coefficient_α_eV_Å": "under 0.05"}, "ground_state": {"method": "r²SCAN", "program": "dft", "energy_above_hull_meV_per_atom": 0, "magnetic_order": "none"}, "notes_on_the_results": {"notes": ["Without the coupling, neither edge is a threefold level that lies clear of the other bands, so no split-off energy is given.", "Spins at the valence edge: the band's two branches lie 16 meV apart. The edge lies 0.056 Å⁻¹ from the zone-boundary point k = (0, 0, 1), where time reversal makes them meet, and 8.9 meV higher than the band there. The mean of the two branches is higher at the edge too, and without the coupling the edge already lies 0.06 Å⁻¹ from that point. So it has been moved by something besides the splitting, and no linear coefficient describes it. Close to that point the band's branches part by 2αk, with α of 0.22 eV Å across [0 0 1] and next to nothing along it, which doesn't count as the edge's.", "Spins at the conduction edge: the band's two branches lie within 1 meV of each other. Near the zone-boundary point k = (0, 0, 1) they have no splitting that is linear in k, or one with a coefficient under 0.05 eV Å."]}, "run_times": {"this_property": ["r²SCAN+SOC single point with band energies (8 atoms, 75 k-points, with a search for the band edges over many further k-points): 13 s on 16 vCPUs (AMD EPYC)."]}}